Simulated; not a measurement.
{"formula": "La2Ag4Zn5", "space_group": "Fmmm", "property": "orbital make-up of the electronic states", "method": {"name": "r²SCAN, with Löwdin's projections of the states", "program": "our DFT code", "known_error": "In our tests on 61 crystals, our DFT code and VASP agreed within 0.05 eV on a centre and 1 point on a share nine times in ten, but another choice of orbitals often changes a share by 10 to 60% of itself, and typically moves a centre by 0.1 eV, or by 0.3 for an early metal's d and 0.7 for a metal's p."}, "notes": ["Our DFT code projects the states on free atoms' orbitals, made orthogonal by Löwdin's method, and our own script averages over energy, so counts and shares are approximate.", "A shell's centre is the mean energy of the middle 80% of its filled states, over all its element's atoms, and its marks are the means around their 10% and 90% points. Its count includes its share of the bonds, so a formally empty shell has one too.", "In our tests against measurement (in arXiv:1505.05245 and arXiv:2007.11150), r²SCAN put the d states of Zn and Cd 1.6 to 3.2 eV too high.", "Energies are from the Fermi level, and states are counted down to −12 eV, or −17 for La 5d and Zn 3d. A shell may have gaps between its marks, so its centre is a mean and needn't be a level. Weight in a distant band can pull a mark far out, and the centre too.", "Densities of states are of both spins, and are converged to about 5%, except beside narrow peaks and in dips. Those at the Fermi level are averaged over about 0.1 eV, so beside a steep edge they take in its tail.", "The d shell of La is wide enough to take in part of the neighbours' states, so its weight in the filled states and at the Fermi level can be too high.", "The f shell of La is empty in the free atom, so its count is mixed in from other states, and its weight in the filled states and at the Fermi level depends much on the projection."], "caution": "Some of these results are doubtful; see the notes after them.", "structure": {"cell": {"a": 5.566, "b": 9.438, "c": 16.974}, "sites": [["La", "8i", 0, 0, 0.3693], ["Ag", "16m", 0, 0.1578, 0.13], ["Zn", "4a", 0, 0, 0], ["Zn", "8e", 0.25, 0.25, 0], ["Zn", "8f", 0.25, 0.25, 0.25]], "relaxed_in": "r²SCAN", "starting_structure": "a guess, made by putting other elements into a known structure and scaling its cell"}, "values": {"filled_shells": {"La 5d": {"electrons_per_atom": 2.7, "centre_eV": -2.05, "lower_mark_eV": -6.1, "upper_mark_eV": -0.2}, "La 4f": {"electrons_per_atom": 0.2, "centre_eV": -1.86, "lower_mark_eV": -5.9, "upper_mark_eV": -0.1}, "Ag 4d": {"electrons_per_atom": 9.8, "centre_eV": -5.31, "lower_mark_eV": -6.4, "upper_mark_eV": -4.5}, "Zn 3d": {"electrons_per_atom": 10.0, "centre_eV": -7.44, "lower_mark_eV": -7.8, "upper_mark_eV": -6.8}}, "states_at_the_fermi_level_per_eV_per_atom": 0.45, "mean_states_per_eV_per_atom_in_ranges_from_the_fermi_level": {"−1.5 to 0 eV": 0.41, "−0.3 to 0 eV": 0.52, "0 to 0.3 eV": 0.42, "0 to 1.5 eV": 0.46}, "shares_at_the_fermi_level_percent": {"La 5d": 44, "La 4f": 5, "Ag 4d": 3, "Zn 3d": 1, "the rest": 47}, "states_at_the_fermi_level_per_eV_per_atom_of_its_element": {"La 5d": 1.09, "La 4f": 0.12, "Ag 4d": 0.041, "Zn 3d": 0.007}}, "ground_state": {"method": "r²SCAN", "program": "our DFT code", "energy_above_hull_meV_per_atom": 37, "magnetic_order": "none"}, "notes_on_the_results": {"notes": ["Within 1.5 eV of the Fermi level the density of states, per eV and atom and averaged over about 0.1 eV, is highest (0.73) at +1.20 eV. Within 1.5 eV of the Fermi level it is lowest (0.23) at −1.35 eV.", "The rest of the states lies in shells that aren't named, such as most elements' outer s, or in no orbital, as between the atoms. At the Fermi level it is so large that the named shells are a poor description. Most metals' empty p shells aren't projected on, so their neighbours' counts and shares take in part of that weight."]}, "run_times": {"this_property": ["Our DFT code, r²SCAN single point with density of states (11 atoms, 8×8×8 k-mesh, 14×14×14 k-mesh for the density of states): 52 s on 16 vCPUs (AMD EPYC)."]}}